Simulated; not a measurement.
{"formula": "Sr4PS2", "space_group": "Cmcm", "property": "plasma frequency and Fermi velocity", "method": {"name": "r²SCAN+rVV10", "program": "The DFT code and BoltzTraP2 26.3.1", "known_error": "In our tests on 28 metals, its plasma frequencies missed the measured ones by 13% in the median and were mostly too high, most of all in the magnets Fe and FeSn, at 1.7 and 2.6 times the measured."}, "notes": ["These are the figures of the magnetic order that is given, and can change much with that order.", "The remaining notes are on the crystal's structure and ground state.", "r²SCAN+rVV10 can give a metal moments that are too large, or that the real one lacks, and can choose the wrong order."], "caution": "Some of these results are doubtful; see the notes after them.", "structure": {"cell": {"a": 4.267, "b": 13.868, "c": 14.232}, "sites": [["Sr", "4a", 0, 0, 0], ["Sr", "4c", 0, 0.4555, 0.25], ["Sr", "8f", 0, 0.2738, 0.6272], ["P", "4c", 0, 0.1149, 0.25], ["S", "8f", 0, 0.3662, 0.0576]], "relaxed_in": "r²SCAN+rVV10", "starting_structure": "a calculated one from the Alexandria database"}, "values": {"plasma_frequency_eV": null, "rms_fermi_velocity_1e5_m_per_s": null, "resistivity_times_mean_free_path_1e-16_ohm_m2": null, "spin_polarisation_of_current_percent": null}, "ground_state": {"method": "r²SCAN+rVV10", "program": "dft", "energy_above_hull_meV_per_atom": 83, "magnetic_order": "ferromagnetic", "kind_of_order_is_decided_in_this_method": false}, "notes_on_the_results": {"notes": ["BoltzTraP2 interpolated the bands from 258 irreducible k-points. The sums over the Fermi surface are at 300 K, without spin–orbit coupling. The plasma frequency is Drude's, unscreened. All electrons are taken to have one mean free path λ, which isn't calculated. Correlations that make electrons heavier are left out. The figures below failed a check, so they are only a guide, and aren't given as values.", "The plasma frequency is 0.19 eV along a, 0.18 along c and 0.18 along b, with a root mean square of 0.19. The root-mean-square velocity is 1.73 × 10⁵ m/s.", "The resistivity times λ is 2400 × 10⁻¹⁶ Ω m² along a, 2800 along b and 3000 along c, with a harmonic mean of 2700. A product of over 999 isn't given as a value, since it is only rough, and the k-mesh's noise can make it far too low.", "The mean plasma frequency is 0.11 eV for the majority spin and 0.15 eV for the minority spin, which add in squares. In these sums the two spins have 0.01 and 0.01 states per eV and atom, with root-mean-square velocities of 1.38 and 2.08 × 10⁵ m/s. With one relaxation time, the current's spin polarisation is 29%, in favour of the minority spin.", "With under 0.02 states per eV and atom at the Fermi level the sums are unsure, since the k-meshes may miss or misjudge such small pockets of carriers. The valence and conduction bands overlap by next to nothing, if at all, so the number of carriers depends strongly on the temperature.", "A plasma frequency under 0.2 eV may be mostly the k-mesh's noise.", "The remaining notes are on the crystal's structure and ground state.", "The magnetic order is undecided, since a rougher run with opposed spins, which are slight within the atomic spheres, ended near or below parallel spins and wasn't followed up.", "The ground state's bands, in r²SCAN+rVV10, touch or overlap only slightly, and that functional can close a real gap."]}, "run_times": {"this_property": ["r²SCAN+rVV10 single point with band energies, 5 runs (14 atoms, 240 k-points, spin-polarised): from 28 s (bands at 114 k-points) to 91 s (bands at 258 k-points) on 16 vCPUs, summing to 4.6 min.", "BoltzTraP2, band interpolation and Boltzmann transport, 3 runs (14 atoms): from 3 s (7 bands, 50 irreducible k-points) to 3 s (6 bands, 258 irreducible k-points) on 4 vCPUs (AMD EPYC), summing to 9 s.", "Together these used 74 vCPU-minutes."]}}